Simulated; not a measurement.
{"formula": "Cu3Al", "space_group": "Pmmn", "property": "core-level shift in X-ray photoemission", "of": {"line": "Cu 2p", "reference": "copper, in space group 225"}, "method": {"name": "r²SCAN without spin–orbit coupling, with a core electron lifted to the Fermi level on one atom in a supercell of 32 atoms, and the valence electrons relaxed (ΔSCF). Our own script subtracts the reference crystal's result", "program": "VASP 6.6.1", "known_error": "In our tests on 43 lines of metals it missed the measured shifts by 0.3 eV on average, and Pd's and Pt's in intermetallics were about 0.6 too high."}, "notes": ["The sites of Cu are numbered as the structure lists them, and a value without a site is the mean over its atoms.", "A positive shift is a higher binding energy than the reference's. The initial-state part is from the level's depth in the ground state, and the screening part is positive where the hole is screened less well than in the reference. Satellites, vibrations and surfaces are left out.", "The level's depth is from the crystal's own cell, and the screening part from two runs of the supercell with the same settings, with the hole and without. There the hole's atom is a species of its own, and the others may have softer PAW files.", "The reference was calculated at its measured structure."], "values": {"binding_energy_from_the_fermi_level_eV": 933.34, "binding_energy_shift_eV": 0.64, "initial_state_part_eV": 0.65, "screening_part_eV": -0.01, "binding_energy_from_the_fermi_level_by_site_eV": {"Cu1": 933.36, "Cu2": 933.33}, "binding_energy_shift_by_site_eV": {"Cu1": 0.66, "Cu2": 0.63}, "initial_state_part_by_site_eV": {"Cu1": 0.67, "Cu2": 0.64}, "screening_part_by_site_eV": {"Cu1": 0.0, "Cu2": -0.02}, "counted_from": "the Fermi level", "reference_counted_from": "the Fermi level"}, "structure": {"origin_choice": 2, "cell": {"a": 4.189, "b": 5.12, "c": 4.492}, "sites": [["Cu", "2a", 0.25, 0.25, 0.1663], ["Cu", "4e", 0.25, 0.0009, 0.6629], ["Al", "2b", 0.25, 0.75, 0.1635]], "relaxed_in": "r²SCAN", "starting_structure": "a calculated one from the Materials Project"}, "ground_state": {"method": "r²SCAN", "program": "our DFT code", "energy_above_hull_meV_per_atom": 0, "magnetic_order": "none"}, "run_times": {"this_property": ["VASP, r²SCAN ground state with its core levels, 2 runs: 18 s (1 atom, 26×26×26 k-mesh) and 69 s (8 atoms, 896 k-points) on 16 vCPUs.", "VASP, r²SCAN ΔSCF core-level binding energy from a ground state and a core-hole run, 3 runs (4×4×4 k-mesh): from 3.9 min (27 atoms) to 11 min (32 atoms) on 16 vCPUs, summing to 21 min.", "Together these used 5.9 vCPU-hours.", "Its runs, timed or not, include those on its reference."]}}